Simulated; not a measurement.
{"formula": "Ti8C4O3", "space_group": "C2/m", "property": "optical response and colour of a metal", "method": {"name": "r²SCAN", "program": "dft", "known_error": "In our tests on 21 metals, its reflectance near 633 nm missed the measured one by 4 percentage points in the median, but by 19 to 28 in copper, TiN and AuAl₂, and in an earlier test by 38 in VN."}, "notes": ["The spectrum is that of independent particles, without local fields or spin–orbit coupling. The free electrons' damping isn't calculated, but taken as 0.1 eV. The transitions between bands are smeared by 0.1 eV, and their lifetimes, which would smooth peaks and dips, are left out.", "A reflectance is a flat surface's at normal incidence, and the colour is that of its mirror reflection in daylight. They and ε are means over polarisations. The film is free-standing and has that mean ε, and the sunlight is AM1.5G. The sphere is far smaller than the wavelength, and a value for a range is a mean over photon energy.", "The lowest plasmon is taken as the first energy at which ε₁ rises through zero with an ε₂ under 2, or under 5 if that zero is sharp. The strongest peak of energy loss can lie far higher. Over 8 eV ε₁ often grazes zero, so the plasmon can be many eV wide, and another zero could have counted. Its energy hasn't been tested against measurement."], "structure": {"cell": {"a": 8.567, "b": 8.607, "c": 6.041, "beta": 134.81}, "sites": [["Ti", "4g", 0, 0.2373, 0], ["Ti", "4h", 0, 0.2587, 0.5], ["Ti", "4i", 0.2509, 0, 0.4848], ["Ti", "4i", 0.2571, 0, 0.012], ["C", "2a", 0, 0, 0], ["C", "2d", 0, 0.5, 0.5], ["C", "4e", 0.25, 0.25, 0], ["O", "2b", 0, 0.5, 0], ["O", "4f", 0.25, 0.25, 0.5]], "relaxed_in": "r²SCAN", "starting_structure": "a calculated one from the Alexandria database"}, "values": {"unscreened_plasma_energy_of_free_electrons_eV": 2.95, "least_unscreened_plasma_energy_over_polarisations_eV": 2.52, "polarisation_of_plasmon_and_onset": "in the direction in which the crystal conducts best", "lowest_plasmon_eV": 12.76, "interband_onset_eV": null, "reflectance_percent": {"450 nm": 39, "550 nm": 50, "633 nm": 55, "650 nm": 56}, "permittivity_at_633_nm": {"ε1": -4.1, "ε2": 15}, "interband_ε2": {"0.5 eV": 65, "0.75 eV": 42, "1 eV": 34, "1.25 eV": 29, "1.5 eV": 27, "2 eV": 14, "3 eV": 8.8, "5 eV": 8.2}, "plasmonic_quality_−ε1/ε2_at_633_nm": 0.28, "colour_CIELAB": {"L*": 76, "a*": -1, "b*": 11, "C*": 12}, "sunlight_absorbed_by_an_opaque_piece_percent": 43, "daylight_through_a_10_nm_film_percent": 33, "width_of_hyperbolic_range_eV": 0.0, "absorption_of_a_small_sphere_in_water_um2_per_um3": {"400 to 700 nm": 22, "700 to 1350 nm": 5.4}, "mean_interband_ε2_from_800_to_2500_nm": 37}, "ground_state": {"method": "r²SCAN", "program": "dft", "energy_above_hull_meV_per_atom": 39, "magnetic_order": "none"}, "notes_on_the_results": {"notes": ["The free electrons' plasma energy is 2.95 eV (3.2 at 59° from a, 3.0 along b and 2.5 at 14° from c). The plasmon is given for light polarised in the direction in which the crystal conducts best. That polarisation's ε₁ first rises through zero at 2.64 eV, but with an ε₂ of 8.2 that is too damped to count as a plasmon. The lowest zero that is sharp, or has little loss, is the plasmon at 12.76 eV.", "For light polarised in the direction in which the crystal conducts best, the ε₂ of the transitions between bands is already over 1 at 0.3 eV, the lowest energy that is looked at, so no onset is given. A clear window, in which it stays under 1 just above the plasmon, is looked for only where the plasmon lies under 5 eV.", "At 633 nm, depending on the polarisation, the reflectance runs from 53 to 56%, a contrast of 3 points.", "The absorption of a small sphere of it in water has no strong, clear peak between 0.5 and 5 eV, but rises to 47 μm² per μm³ by 5 eV. The sphere's plasmon needs ε₁ near −3.5 and a small ε₂.", "From 5.54 eV to 5.99 eV, ε₁ is negative for one polarisation and positive for another, and that is the widest of several such stretches. But to count as hyperbolic it has to be larger in size than ε₂ in both, and no such range is 0.05 eV wide. Within that stretch it comes nearest at 5.71 eV, where ε is −0.95 + 9.4i at 15° from a and 0.84 + 8.9i along b."]}, "run_times": {"this_property": ["r²SCAN single point with independent-particle optics (15 atoms, 7×7×7 k-mesh, 93 empty bands): 27 min on 16 vCPUs (AMD EPYC)."]}}